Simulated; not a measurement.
{"formula": "Pd3P2S8", "space_group": "P-3m1", "property": "point defect", "of": {"defect": "O on S's site", "site": ["S", "2d", "1/3", "2/3", 0.5972]}, "method": {"name": "r²SCAN+rVV10 supercell at one k-point, searched from several starting structures in PBEsol, corrected for its size, and set against HSE06's band edges", "program": "VASP 6.6.1, with our DFT code for the band edges and the permittivity, and pydefect 0.10.1 for the correction", "known_error": "This sort of defect wasn't checked systematically, but donors' levels deeper than 0.1 eV were 0.4 eV from measured ones on average, and anion vacancies' 0.6 eV; formation energies were 0.5 eV off for Schottky and Frenkel pairs, nearly all in halides, and a like calculation of neutral oxygen vacancies was 0.8 eV off."}, "notes": ["Charges from +2 to −2 were calculated, in a supercell of 52 atoms whose images lie 10.0 Å apart. There, at one mean-value k-point, away from Γ, VASP relaxed 17 defect structures with PBEsol, and then, with r²SCAN+rVV10, the best at each charge that the defect held. A relaxation stops, often at its first step in the second functional, once it is predicted to gain under 4 meV more in the first or 8 meV in the second, and that gain is counted. One that runs out of steps may have up to 50 meV left. The size correction (after Kumagai and Oba) uses a static permittivity of 6.9 to 8.1 by axis. Of two sites it is on the one that is lowest at a charge of 0, by 1.05 eV in PBEsol. Its other charges were started only there, and on another site its levels may differ.", "O₂ is taken as no richer than at 1000 K and 1 bar, and all else is at 0 K.", "An electron that might trap itself beside it wasn't sought. Only the nearest neighbours are listed, so longer bonds may be left out. In such a compound of Pd, HSE06's gap may be too wide as well as too narrow, and the levels' depths err with it. The edges' error also passes into the formation energies of charged states, and of those with a shallow or localised carrier.", "The remaining notes are on the crystal's structure and ground state.", "The gap in r²SCAN+rVV10 is typically 20 to 30% too narrow, by our tests."], "caution": "Some of these results are doubtful; see the notes after them.", "structure": {"cell": {"a": 6.882, "c": 7.242}, "sites": [["Pd", "3e", 0.5, 0, 0], ["P", "2d", "1/3", "2/3", 0.3333], ["S", "2d", "1/3", "2/3", 0.5972], ["S", "6i", 0.1794, 0.8206, 0.1872]], "relaxed_in": "r²SCAN+rVV10", "starting_structure": "a measured one from the Crystallography Open Database"}, "values": {"host_band_gap_eV": 2.6, "stable_charges": [0], "transition_levels": [], "formation_energy_with_fermi_level_at_valence_band_top_eV": {"0": 0.3, "-2": 6.41}, "formation_energy_with_fermi_level_in_mid_gap_eV": 0.3, "growth_for_these_energies": {"favours_the_defect": "most", "chemical_potentials_from_elements_at_0_K_eV": {"O": -2.7, "S": -0.09}, "in_equilibrium_with": ["solid P₂O₅ from the Materials Project", "solid PdS from the Materials Project"]}}, "ground_state": {"method": "r²SCAN+rVV10", "program": "our DFT code", "energy_above_hull_meV_per_atom": 0, "magnetic_order": "none"}, "notes_on_the_results": {"notes": ["Aligned by the mean electrostatic potential, HSE06's valence-band top lies 0.57 eV below r²SCAN+rVV10's, and its conduction-band bottom 0.36 eV above r²SCAN+rVV10's, whose gap is 1.67 eV with the supercell's settings. Unless it is said below, a deep level stays put while those edges move, so its depth changes by that edge's shift.", "The defect is neutral at every Fermi level, with no level in the gap. No negative state was found to be stable in the gap (though the crossing (0/−2) lies only 0.46 eV inside the conduction band).", "At a charge of 0, it has 1 P at 1.47 Å, where S had 1 P at 1.91 Å, and lies 0.4 Å off the site.", "These numbers aren't settled, and are only for information. With the Fermi level at the valence-band top, the formation energy came out at 2.81 eV at a charge of +1.", "With the Fermi level at the valence-band top, the formation energy is 2.61 eV at a charge of +2. By these runs that charge is never stable, and in a larger cell the defect may not keep it."]}, "run_times": {"this_property": ["Our DFT code, r²SCAN single point, 2 runs (13 atoms): 10 s (48 k-points) and 12 s (144 k-points) on 4 vCPUs (AMD EPYC).", "Our DFT code, r²SCAN single point with band energies, 3 runs (13 atoms): from 9 s (48 k-points, bands at 19 k-points) to 13 s (48 k-points, bands at 40 k-points) on 4 vCPUs (AMD EPYC), summing to 33 s.", "Our DFT code, HSE06 single point (13 atoms, 48 k-points): 34 s on 16 vCPUs (AMD EPYC).", "Our DFT code, r²SCAN DFPT Γ-point phonons, permittivity and Born charges with their ground state (13 atoms, 4×4×4 k-mesh, further k-points of its own for the field's response): 40 s on 16 vCPUs (AMD EPYC).", "pydefect, finite-size charge corrections, 16 runs: 2 to 3 s each on 4 vCPUs, summing to 35 s.", "Its runs, timed or not, include those on the perfect crystal, and any on an element, but not those behind its hull of competing phases."]}}